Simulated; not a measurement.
{"formula": "NbMo14Cr", "space_group": "P4/mmm", "property": "orbital make-up of the electronic states", "method": {"name": "r²SCAN, with Löwdin's projections of the states", "program": "our DFT code", "known_error": "In our tests on 61 crystals, our DFT code and VASP agreed within 0.05 eV on a centre and 1 point on a share nine times in ten, but another choice of orbitals often changes a share by 10 to 60% of itself, and typically moves a centre by 0.1 eV, or by 0.3 for an early metal's d and 0.7 for a metal's p."}, "notes": ["Our DFT code projects the states on free atoms' orbitals, made orthogonal by Löwdin's method, and our own script averages over energy, so counts and shares are approximate.", "A shell's centre is the mean energy of the middle 80% of its filled states, over all its element's atoms, and its marks are the means around their 10% and 90% points. Its count includes its share of the bonds, so a formally empty shell has one too.", "Energies are from the Fermi level, and states are counted down to −17 eV. A shell may have gaps between its marks, so its centre is a mean and needn't be a level. Weight in a distant band can pull a mark far out, and the centre too.", "Densities of states are of both spins, and are converged to about 5%, except beside narrow peaks and in dips. Those at the Fermi level are averaged over about 0.1 eV, so beside a steep edge they take in its tail.", "The rest of the states lies in shells that aren't named, such as most elements' outer s, or in no orbital, as between the atoms. Most metals' empty p shells aren't projected on, so their neighbours' counts and shares take in part of that weight.", "The remaining notes are on the crystal's structure and ground state.", "r²SCAN puts the magnetic metals Cr, Fe and Co too low in energy beside many of their compounds, so one that has been made can seem unstable, most of all where that element is among its competing phases."], "values": {"filled_shells": {"Nb 4d": {"electrons_per_atom": 4.2, "centre_eV": -2.7, "lower_mark_eV": -4.6, "upper_mark_eV": -0.9}, "Mo 4d": {"electrons_per_atom": 5.1, "centre_eV": -2.88, "lower_mark_eV": -4.7, "upper_mark_eV": -1.1}, "Cr 3d": {"electrons_per_atom": 5.1, "centre_eV": -2.07, "lower_mark_eV": -3.9, "upper_mark_eV": -0.7}}, "states_at_the_fermi_level_per_eV_per_atom": 0.47, "mean_states_per_eV_per_atom_in_ranges_from_the_fermi_level": {"−1.5 to 0 eV": 0.71, "−0.3 to 0 eV": 0.51, "0 to 0.3 eV": 0.52, "0 to 1.5 eV": 0.99}, "shares_at_the_fermi_level_percent": {"Mo 4d": 73, "Cr 3d": 10, "Nb 4d": 5, "the rest": 12}, "states_at_the_fermi_level_per_eV_per_atom_of_its_element": {"Nb 4d": 0.37, "Mo 4d": 0.4, "Cr 3d": 0.72}}, "structure": {"cell": {"a": 6.287, "c": 6.285}, "sites": [["Nb", "1a", 0, 0, 0], ["Mo", "1b", 0, 0, 0.5], ["Mo", "1d", 0.5, 0.5, 0.5], ["Mo", "2e", 0, 0.5, 0.5], ["Mo", "2f", 0, 0.5, 0], ["Mo", "8r", 0.2532, 0.2532, 0.2492], ["Cr", "1c", 0.5, 0.5, 0]], "relaxed_in": "r²SCAN", "starting_structure": "a calculated one from the Alexandria database"}, "ground_state": {"method": "r²SCAN", "program": "our DFT code", "energy_above_hull_meV_per_atom": 42, "magnetic_order": "none"}, "notes_on_the_results": {"notes": ["Within 1.5 eV of the Fermi level the density of states, per eV and atom and averaged over about 0.1 eV, is highest (1.62) at the lower end of that range. Within 1.5 eV of the Fermi level it is lowest (0.44) at −0.50 eV."]}, "run_times": {"this_property": ["Our DFT code, r²SCAN single point with density of states (16 atoms, 6×6×6 k-mesh, 11×11×11 k-mesh for the density of states): 29 s on 16 vCPUs (AMD EPYC)."]}}